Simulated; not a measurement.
{"material": "β-Al₀.₂₅In₀.₂₅Ga₁.₅O₃/β-Al₀.₅In₀.₂₅Ga₁.₂₅O₃ on β-Al₀.₅In₀.₂₅Ga₁.₂₅O₃(010)", "family": "junctions of β-Ga₂O₃'s alloys", "design": {"substrate": "beta-Al0.5In0.25Ga1.25O3", "face": "010", "first": "beta-Al0.25In0.25Ga1.5O3", "second": "beta-Al0.5In0.25Ga1.25O3"}, "junction": "β-Al₀.₂₅In₀.₂₅Ga₁.₅O₃/β-Al₀.₅In₀.₂₅Ga₁.₂₅O₃ on β-Al₀.₅In₀.₂₅Ga₁.₂₅O₃(010)", "structure": "β-gallia", "substrate": "β-Al₀.₅In₀.₂₅Ga₁.₂₅O₃", "face": "(010)", "method": {"program": "dft", "version": "0.2.0 for most permittivities and relaxations of superlattices", "settings": "PAW at 520 eV. Each layer is relaxed in r²SCAN as a strained bulk crystal. Its band edges are those of a dielectric-dependent hybrid, which is PBE0 with its share of exact exchange set once to the inverse of the layer's electronic permittivity in r²SCAN. r²SCAN adds the shifts from a finer k-mesh and from spin–orbit coupling. The potentials at the atoms of an r²SCAN superlattice line up the two layers, whose middles are held while the interfaces relax, and the barriers are the mean of its two interfaces'."}, "check_against_measurements": {"summary": "The barrier for electrons was compared with 10 measured junctions of β-(Al,Ga)₂O₃ on β-Ga₂O₃ (Bhuiyan et al., 2020, 2021 and 2023; Wakabayashi et al., 2018), each a valence offset from photoemission plus measured gaps, with up to 52% Al, which was rounded to eighths. Its mean error was 0.07 eV in a value and 0.12 eV in a change between two junctions, but nine of the ten come from one laboratory and are uncertain by 0.15 to 0.2 eV, and four are on (100), which isn't offered here since its calculated value depends by up to 0.2 eV on where the alloy's cell is cut. The barrier for holes, on which the type of alignment rests, failed its check, and the face's effect, alloys with In or more Al, other substrates and the gaps are unchecked.", "properties": {"barrier for electrons": {"bar": "met", "least_change_taken_as_resolved": "0.2 eV"}}, "failed": {"barrier for holes": "an error in a change of 0.133 eV, against a bar of 0.06 and 0.125 for predicting no change"}}, "warnings": "An alloy is one small ordered cell, the interfaces are undoped, and the atoms don't vibrate. Whether a layer could be grown, or would relax its strain, separate or take another structure, is untested.", "definitions": "The barrier for electrons is the second layer's conduction edge less the first's, and that for holes is the first's valence edge less the second's. Of the four methods, the last is the result, and the only one that the check against measurements speaks of. The substrate only sets the lattice in the plane. Strain is positive under tension, against a lattice that in an alloy is interpolated linearly between calculated ones.", "barriers_from_the_first_layer_into_the_second_eV": {"r²SCAN": {"electrons": 0.221, "holes": -0.129}, "HSE06": {"electrons": 0.204, "holes": -0.127}, "dielectric-dependent hybrid": {"electrons": 0.234, "holes": -0.073}, "that hybrid with spin–orbit coupling": {"electrons": 0.234, "holes": -0.073}}, "calculated_alignment": "between straddling and staggered, as one barrier is under 0.1 eV", "layers": [{"material": "β-Al₀.₂₅In₀.₂₅Ga₁.₅O₃", "is_an_ordered_model_of_an_alloy": true, "strains_along_the_cell_vectors_in_the_plane_percent": [-0.41, -0.45], "principal_strains_in_the_plane_percent": [-0.47, -0.4], "strain_along_the_growth_percent": 0.16, "mean_bonds_A": {"In–O": 2.134, "Ga–O": 2.006, "Al–O": 1.95, "Ga–O in tetrahedra": 1.844}, "electronic_permittivity_r2scan": 3.7, "share_of_exact_exchange": 0.27, "orbitals_of_the_edges_r2scan": {"valence": {"O 2p": 0.985, "Ga 3d": 0.011}, "conduction": {"O 2s": 0.304, "O 2p": 0.037, "In 5s": 0.121, "Ga 4s": 0.486, "Ga 4p": 0.012, "Al 3s": 0.038}}, "gap_eV": {"r²SCAN": 2.934, "HSE06": 4.051, "dielectric-dependent hybrid": 4.973, "that hybrid with spin–orbit coupling": 4.974}, "structure_before_relaxing_A": {"symbols": ["O", "O", "O", "O", "O", "O", "O", "O", "O", "O", "O", "O", "In", "Ga", "Ga", "Al", "Ga", "Ga", "Ga", "Ga"], "cell": [[5.814, 0.0, 0.0], [-2.852713, 11.989287, 0.0], [0.0, 0.0, 3.078095]], "positions": [[0.168842, 1.978232, 0.0], [2.779763, 2.074147, 0.0], [0.079252, 5.946686, 0.0], [2.882035, 6.042601, 0.0], [0.181524, 9.91514, 0.0], [2.792444, 10.011055, 0.0], [4.308391, 0.047957, 1.539047], [1.607881, 3.920497, 1.539047], [4.218801, 4.016411, 1.539047], [-1.257514, 7.972876, 1.539047], [1.353406, 8.06879, 1.539047], [-1.347104, 11.94133, 1.539047], [3.018482, 4.076358, 0.0], [-0.057195, 7.912929, 0.0], [1.369162, 1.918286, 1.539047], [1.592125, 10.071001, 1.539047], [4.365386, 1.079036, 0.0], [-1.404099, 10.910251, 0.0], [0.022258, 4.915608, 1.539047], [2.939029, 7.073679, 1.539047]]}, "structure_after_relaxing_A": {"symbols": ["O", "O", "O", "O", "O", "O", "O", "O", "O", "O", "O", "O", "In", "Ga", "Ga", "Al", "Ga", "Ga", "Ga", "Ga"], "cell": [[5.814, 0.0, 0.0], [-2.852713, 11.989287, 0.0], [0.0, 0.0, 3.074915]], "positions": [[0.113054, 1.826556, 0.0], [2.719844, 1.917448, 0.0], [0.14349, 6.04094, 0.0], [2.934047, 6.23283, 0.0], [0.214274, 9.950268, 0.0], [2.723544, 10.025284, 0.0], [4.293579, -0.066139, 1.537458], [1.504111, 3.846806, 1.537458], [4.392634, 4.012389, 1.537458], [-1.200986, 8.058684, 1.537458], [1.379936, 8.191519, 1.537458], [-1.394372, 11.852418, 1.537458], [3.009227, 4.09293, 0.0], [-0.005241, 7.980928, 0.0], [1.294897, 1.788797, 1.537458], [1.570429, 10.089294, 1.537458], [4.312069, 0.946498, 0.0], [-1.439317, 10.843054, 0.0], [0.070241, 5.020385, 1.537458], [2.977405, 7.241981, 1.537458]]}}, {"material": "β-Al₀.₅In₀.₂₅Ga₁.₂₅O₃", "is_an_ordered_model_of_an_alloy": true, "strains_along_the_cell_vectors_in_the_plane_percent": [0.0, 0.0], "principal_strains_in_the_plane_percent": [0.0, 0.0], "strain_along_the_growth_percent": -0.26, "mean_bonds_A": {"In–O": 2.133, "Ga–O": 1.997, "Al–O": 1.956, "Ga–O in tetrahedra": 1.845}, "electronic_permittivity_r2scan": 3.59, "share_of_exact_exchange": 0.278, "orbitals_of_the_edges_r2scan": {"valence": {"O 2p": 0.983, "Ga 3d": 0.01}, "conduction": {"O 2s": 0.294, "O 2p": 0.065, "In 5s": 0.135, "Ga 4s": 0.416, "Ga 4p": 0.007, "Al 3s": 0.076}}, "gap_eV": {"r²SCAN": 3.026, "HSE06": 4.128, "dielectric-dependent hybrid": 5.133, "that hybrid with spin–orbit coupling": 5.135}, "structure_before_relaxing_A": {"symbols": ["O", "O", "O", "O", "O", "O", "O", "O", "O", "O", "O", "O", "In", "Ga", "Al", "Al", "Ga", "Ga", "Ga", "Ga"], "cell": [[5.814, 0.0, 0.0], [-2.852713, 11.989287, 0.0], [0.0, 0.0, 3.054]], "positions": [[0.168842, 1.978232, 0.0], [2.779763, 2.074147, 0.0], [0.079252, 5.946686, 0.0], [2.882035, 6.042601, 0.0], [0.181524, 9.91514, 0.0], [2.792444, 10.011055, 0.0], [4.308391, 0.047957, 1.527], [1.607881, 3.920497, 1.527], [4.218801, 4.016411, 1.527], [-1.257514, 7.972876, 1.527], [1.353406, 8.06879, 1.527], [-1.347104, 11.94133, 1.527], [3.018482, 4.076358, 0.0], [-0.057195, 7.912929, 0.0], [1.369162, 1.918286, 1.527], [1.592125, 10.071001, 1.527], [4.365386, 1.079036, 0.0], [-1.404099, 10.910251, 0.0], [0.022258, 4.915608, 1.527], [2.939029, 7.073679, 1.527]]}, "structure_after_relaxing_A": {"symbols": ["O", "O", "O", "O", "O", "O", "O", "O", "O", "O", "O", "O", "In", "Ga", "Al", "Al", "Ga", "Ga", "Ga", "Ga"], "cell": [[5.814, 0.0, 0.0], [-2.852713, 11.989287, 0.0], [0.0, 0.0, 3.045912]], "positions": [[0.172324, 1.80546, 0.0], [2.689821, 1.903911, 0.0], [0.147799, 6.020946, 0.0], [2.925461, 6.211402, 0.0], [0.210551, 9.965958, 0.0], [2.737432, 10.048423, 0.0], [4.296041, -0.041287, 1.522956], [1.470456, 3.772472, 1.522956], [4.379164, 3.9762, 1.522956], [-1.200866, 8.04563, 1.522956], [1.384068, 8.200569, 1.522956], [-1.391651, 11.920697, 1.522956], [2.981441, 4.074478, 0.0], [-0.000497, 7.982445, 0.0], [1.304822, 1.783593, 1.522956], [1.573304, 10.115586, 1.522956], [4.331467, 0.992159, 0.0], [-1.431858, 10.891404, 0.0], [0.059233, 4.983225, 1.522956], [2.974358, 7.239599, 1.522956]]}}], "superlattice": {"thicknesses_A": {"β-Al₀.₂₅In₀.₂₅Ga₁.₅O₃": 10.8, "β-Al₀.₅In₀.₂₅Ga₁.₂₅O₃": 10.7}, "atoms_held": [2, 5, 9, 12, 16, 19, 22, 25, 29, 32, 36, 39, 44, 47, 50, 53, 58, 61, 64, 67, 71, 74, 78, 81, 85, 88, 93, 96, 100, 103, 107, 110, 113, 116, 121, 124, 127, 130, 135, 138], "structure_before_relaxing_A": {"symbols": ["O", "O", "O", "O", "O", "O", "O", "O", "O", "O", "O", "O", "O", "O", "O", "O", "O", "O", "O", "O", "O", "O", "O", "O", "O", "O", "O", "O", "O", "O", "O", "O", "O", "O", "O", "O", "O", "O", "O", "O", "O", "O", "In", "In", "In", "In", "Ga", "Ga", "Ga", "Ga", "Ga", "Ga", "Al", "Al", "Al", "Al", "Ga", "Ga", "Ga", "Ga", "Ga", "Ga", "Ga", "Ga", "Ga", "Ga", "Ga", "Ga", "Ga", "Ga", "O", "O", "O", "O", "O", "O", "O", "O", "O", "O", "O", "O", "O", "O", "O", "O", "O", "O", "O", "O", "O", "O", "O", "O", "O", "O", "O", "O", "O", "O", "O", "O", "O", "O", "O", "O", "O", "O", "O", "O", "O", "O", "In", "In", "In", "Ga", "Ga", "Ga", "Ga", "Al", "Al", "Al", "Al", "Al", "Al", "Al", "Ga", "Ga", "Ga", "Ga", "Ga", "Ga", "Ga", "Ga", "Ga", "Ga", "Ga", "Ga", "Ga", "Ga"], "cell": [[5.814, 0.0, 0.0], [-2.852713, 11.989287, 0.0], [0.0, 0.0, 21.422894]], "positions": [[0.113054, 1.826556, -0.0], [0.113054, 1.826556, 3.074915], [0.113054, 1.826556, 6.14983], [0.113054, 1.826556, 9.224745], [2.719844, 1.917448, 3.074915], [2.719844, 1.917448, 6.14983], [2.719844, 1.917448, 9.224745], [0.14349, 6.04094, -0.0], [0.14349, 6.04094, 3.074915], [0.14349, 6.04094, 6.14983], [0.14349, 6.04094, 9.224745], [2.934047, 6.23283, 3.074915], [2.934047, 6.23283, 6.14983], [2.934047, 6.23283, 9.224745], [0.214274, 9.950268, -0.0], [0.214274, 9.950268, 3.074915], [0.214274, 9.950268, 6.14983], [0.214274, 9.950268, 9.224745], [2.723544, 10.025284, 3.074915], [2.723544, 10.025284, 6.14983], [2.723544, 10.025284, 9.224745], [1.440866, 11.923148, 1.537458], [1.440866, 11.923148, 4.612373], [1.440866, 11.923148, 7.687288], [1.504111, 3.846806, 1.537458], [1.504111, 3.846806, 4.612373], [1.504111, 3.846806, 7.687288], [1.504111, 3.846806, 10.762203], [4.392634, 4.012389, 1.537458], [4.392634, 4.012389, 4.612373], [4.392634, 4.012389, 7.687288], [-1.200986, 8.058684, 1.537458], [-1.200986, 8.058684, 4.612373], [-1.200986, 8.058684, 7.687288], [-1.200986, 8.058684, 10.762203], [1.379936, 8.191519, 1.537458], [1.379936, 8.191519, 4.612373], [1.379936, 8.191519, 7.687288], [-1.394372, 11.852418, 1.537458], [-1.394372, 11.852418, 4.612373], [-1.394372, 11.852418, 7.687288], [-1.394372, 11.852418, 10.762203], [3.009227, 4.09293, -0.0], [3.009227, 4.09293, 3.074915], [3.009227, 4.09293, 6.14983], [3.009227, 4.09293, 9.224745], [-0.005241, 7.980928, 3.074915], [-0.005241, 7.980928, 6.14983], [-0.005241, 7.980928, 9.224745], [1.294897, 1.788797, 1.537458], [1.294897, 1.788797, 4.612373], [1.294897, 1.788797, 7.687288], [1.570429, 10.089294, 1.537458], [1.570429, 10.089294, 4.612373], [1.570429, 10.089294, 7.687288], [1.570429, 10.089294, 10.762203], [4.312069, 0.946498, -0.0], [4.312069, 0.946498, 3.074915], [4.312069, 0.946498, 6.14983], [4.312069, 0.946498, 9.224745], [-1.439317, 10.843054, 3.074915], [-1.439317, 10.843054, 6.14983], [-1.439317, 10.843054, 9.224745], [0.070241, 5.020385, 1.537458], [0.070241, 5.020385, 4.612373], [0.070241, 5.020385, 7.687288], [2.977405, 7.241981, 1.537458], [2.977405, 7.241981, 4.612373], [2.977405, 7.241981, 7.687288], [2.977405, 7.241981, 10.762203], [0.172324, 1.80546, 12.285159], [0.172324, 1.80546, 15.33107], [0.172324, 1.80546, 18.376982], [2.689821, 1.903911, 12.285159], [2.689821, 1.903911, 15.33107], [2.689821, 1.903911, 18.376982], [2.689821, 1.903911, 0.0], [0.147799, 6.020946, 12.285159], [0.147799, 6.020946, 15.33107], [0.147799, 6.020946, 18.376982], [2.925461, 6.211402, 12.285159], [2.925461, 6.211402, 15.33107], [2.925461, 6.211402, 18.376982], [2.925461, 6.211402, 0.0], [0.210551, 9.965958, 12.285159], [0.210551, 9.965958, 15.33107], [0.210551, 9.965958, 18.376982], [2.737432, 10.048423, 12.285159], [2.737432, 10.048423, 15.33107], [2.737432, 10.048423, 18.376982], [2.737432, 10.048423, 0.0], [1.443328, 11.948, 10.762202], [1.443328, 11.948, 13.808114], [1.443328, 11.948, 16.854026], [1.443328, 11.948, 19.899938], [1.470456, 3.772472, 13.808114], [1.470456, 3.772472, 16.854026], [1.470456, 3.772472, 19.899938], [4.379164, 3.9762, 10.762202], [4.379164, 3.9762, 13.808114], [4.379164, 3.9762, 16.854026], [4.379164, 3.9762, 19.899938], [-1.200866, 8.04563, 13.808114], [-1.200866, 8.04563, 16.854026], [-1.200866, 8.04563, 19.899938], [1.384068, 8.200569, 10.762202], [1.384068, 8.200569, 13.808114], [1.384068, 8.200569, 16.854026], [1.384068, 8.200569, 19.899938], [-1.391651, 11.920697, 13.808114], [-1.391651, 11.920697, 16.854026], [-1.391651, 11.920697, 19.899938], [2.981441, 4.074478, 12.285159], [2.981441, 4.074478, 15.33107], [2.981441, 4.074478, 18.376982], [-0.000497, 7.982445, 12.285159], [-0.000497, 7.982445, 15.33107], [-0.000497, 7.982445, 18.376982], [-0.000497, 7.982445, 0.0], [1.304822, 1.783593, 10.762202], [1.304822, 1.783593, 13.808114], [1.304822, 1.783593, 16.854026], [1.304822, 1.783593, 19.899938], [1.573304, 10.115586, 13.808114], [1.573304, 10.115586, 16.854026], [1.573304, 10.115586, 19.899938], [4.331467, 0.992159, 12.285159], [4.331467, 0.992159, 15.33107], [4.331467, 0.992159, 18.376982], [-1.431858, 10.891404, 12.285159], [-1.431858, 10.891404, 15.33107], [-1.431858, 10.891404, 18.376982], [-1.431858, 10.891404, 0.0], [0.059233, 4.983225, 10.762202], [0.059233, 4.983225, 13.808114], [0.059233, 4.983225, 16.854026], [0.059233, 4.983225, 19.899938], [2.974358, 7.239599, 13.808114], [2.974358, 7.239599, 16.854026], [2.974358, 7.239599, 19.899938]]}, "structure_after_relaxing_A": {"symbols": ["O", "O", "O", "O", "O", "O", "O", "O", "O", "O", "O", "O", "O", "O", "O", "O", "O", "O", "O", "O", "O", "O", "O", "O", "O", "O", "O", "O", "O", "O", "O", "O", "O", "O", "O", "O", "O", "O", "O", "O", "O", "O", "In", "In", "In", "In", "Ga", "Ga", "Ga", "Ga", "Ga", "Ga", "Al", "Al", "Al", "Al", "Ga", "Ga", "Ga", "Ga", "Ga", "Ga", "Ga", "Ga", "Ga", "Ga", "Ga", "Ga", "Ga", "Ga", "O", "O", "O", "O", "O", "O", "O", "O", "O", "O", "O", "O", "O", "O", "O", "O", "O", "O", "O", "O", "O", "O", "O", "O", "O", "O", "O", "O", "O", "O", "O", "O", "O", "O", "O", "O", "O", "O", "O", "O", "O", "O", "In", "In", "In", "Ga", "Ga", "Ga", "Ga", "Al", "Al", "Al", "Al", "Al", "Al", "Al", "Ga", "Ga", "Ga", "Ga", "Ga", "Ga", "Ga", "Ga", "Ga", "Ga", "Ga", "Ga", "Ga", "Ga"], "cell": [[5.814, 0.0, 0.0], [-2.852713, 11.989287, 0.0], [0.0, 0.0, 21.422894]], "positions": [[0.142853, 1.814802, -0.057116], [0.111609, 1.828909, 3.070431], [0.113054, 1.826556, 6.14983], [0.146817, 1.81085, 9.28493], [2.717228, 1.917723, 3.071938], [2.719844, 1.917448, 6.14983], [2.707318, 1.908434, 9.277948], [0.144846, 6.031362, 0.006848], [0.141324, 6.040465, 3.075664], [0.14349, 6.04094, 6.14983], [0.147178, 6.030594, 9.223249], [2.931711, 6.227212, 3.079049], [2.934047, 6.23283, 6.14983], [2.930262, 6.220867, 9.215767], [0.212232, 9.958545, 0.005989], [0.214006, 9.953964, 3.073579], [0.214274, 9.950268, 6.14983], [0.213291, 9.958361, 9.224263], [2.722394, 10.029824, 3.073229], [2.723544, 10.025284, 6.14983], [2.732138, 10.037397, 9.225508], [1.445018, 11.939592, 1.530701], [1.440866, 11.923148, 4.612373], [1.447251, 11.937849, 7.696587], [1.49553, 3.838254, 1.54128], [1.504111, 3.846806, 4.612373], [1.49759, 3.837757, 7.685172], [1.479223, 3.780324, 10.751946], [4.39041, 3.994546, 1.537631], [4.392634, 4.012389, 4.612373], [4.391331, 3.997698, 7.69002], [-1.201542, 8.053289, 1.543282], [-1.200986, 8.058684, 4.612373], [-1.198927, 8.052241, 7.68612], [-1.199406, 8.048894, 10.74923], [1.380772, 8.195778, 1.538312], [1.379936, 8.191519, 4.612373], [1.381868, 8.196031, 7.690958], [-1.392631, 11.862113, 1.54142], [-1.394372, 11.852418, 4.612373], [-1.391495, 11.859136, 7.683578], [-1.391003, 11.910488, 10.752176], [2.994418, 4.082426, 0.008731], [3.007237, 4.086053, 3.076823], [3.009227, 4.09293, 6.14983], [2.995997, 4.08017, 9.221135], [-0.004606, 7.984016, 3.076056], [-0.005241, 7.980928, 6.14983], [-0.001692, 7.981894, 9.220139], [1.279932, 1.78992, 1.519334], [1.294897, 1.788797, 4.612373], [1.282774, 1.788144, 7.70472], [1.57135, 10.101454, 1.534805], [1.570429, 10.089294, 4.612373], [1.57301, 10.099611, 7.693094], [1.574415, 10.103078, 10.757865], [4.320662, 0.969804, -0.006374], [4.309474, 0.94969, 3.076025], [4.312069, 0.946498, 6.14983], [4.323565, 0.967099, 9.236206], [-1.439957, 10.847358, 3.073946], [-1.439317, 10.843054, 6.14983], [-1.434192, 10.869562, 9.2334], [0.061465, 5.014977, 1.543602], [0.070241, 5.020385, 4.612373], [0.063919, 5.016317, 7.684529], [2.974986, 7.240819, 1.545749], [2.977405, 7.241981, 4.612373], [2.976485, 7.242334, 7.685741], [2.977334, 7.237902, 10.746929], [0.175625, 1.80109, 12.287565], [0.172324, 1.80546, 15.33107], [0.172944, 1.803864, 18.371199], [2.693292, 1.901779, 12.282615], [2.689821, 1.903911, 15.33107], [2.690366, 1.903541, 18.374566], [2.704323, 1.910497, -0.049741], [0.150748, 6.021383, 12.278537], [0.147799, 6.020946, 15.33107], [0.14935, 6.021926, 18.377498], [2.927743, 6.216109, 12.27606], [2.925461, 6.211402, 15.33107], [2.927789, 6.216792, 18.381092], [2.929227, 6.221397, 0.014956], [0.211204, 9.960545, 12.281462], [0.210551, 9.965958, 15.33107], [0.210675, 9.962081, 18.376015], [2.739133, 10.04282, 12.282385], [2.737432, 10.048423, 15.33107], [2.738541, 10.043466, 18.375321], [2.730668, 10.037244, 0.004314], [1.44253, 11.931566, 10.762424], [1.444481, 11.946215, 13.807159], [1.443328, 11.948, 16.854026], [1.440089, 11.932356, 19.892843], [1.472666, 3.773159, 13.803867], [1.470456, 3.772472, 16.854026], [1.477201, 3.781663, 19.902443], [4.381084, 3.996668, 10.753841], [4.378359, 3.980179, 13.805274], [4.379164, 3.9762, 16.854026], [4.380482, 3.994326, 19.900523], [-1.199315, 8.042714, 13.804908], [-1.200866, 8.04563, 16.854026], [-1.200795, 8.050915, 19.905894], [1.384301, 8.195585, 10.753938], [1.384627, 8.199177, 13.807249], [1.384068, 8.200569, 16.854026], [1.382903, 8.196209, 19.901324], [-1.389953, 11.918213, 13.805319], [-1.391651, 11.920697, 16.854026], [-1.392595, 11.911953, 19.902753], [2.984897, 4.07844, 12.277671], [2.981441, 4.074478, 15.33107], [2.98306, 4.080885, 18.378952], [-0.001033, 7.978892, 12.278408], [-0.000497, 7.982445, 15.33107], [-0.001303, 7.979398, 18.378581], [-0.003064, 7.981946, 0.011018], [1.317742, 1.780652, 10.775413], [1.305988, 1.782969, 13.810213], [1.304822, 1.783593, 16.854026], [1.315944, 1.782733, 19.88043], [1.574055, 10.112308, 13.807021], [1.573304, 10.115586, 16.854026], [1.572359, 10.103574, 19.897331], [4.334981, 0.986022, 12.2811], [4.331467, 0.992159, 15.33107], [4.332653, 0.989521, 18.377722], [-1.4307, 10.886833, 12.281986], [-1.431858, 10.891404, 15.33107], [-1.431444, 10.886938, 18.375419], [-1.435591, 10.868339, -0.004404], [0.068746, 4.989835, 10.748344], [0.060572, 4.985285, 13.804052], [0.059233, 4.983225, 16.854026], [0.066541, 4.98974, 19.906201], [2.974801, 7.237866, 13.804009], [2.974358, 7.239599, 16.854026], [2.97629, 7.240282, 19.908673]]}}, "run_times": ["r²SCAN relaxation of a strained layer in the DFT code, 2 runs (20 atoms): 45 to 169 s each on 16 vCPUs (Intel Xeon).", "r²SCAN bands and permittivity of a strained layer in the DFT code, 2 runs (20 atoms): 82 to 126 s each on 16 vCPUs (AMD EPYC).", "r²SCAN, HSE06, dielectric-dependent hybrid and spin–orbit levels of a strained layer in the DFT code, 2 runs (20 atoms): 82 to 173 s each on 16 vCPUs (AMD EPYC, Intel Xeon).", "r²SCAN relaxation of the superlattice (140 atoms): 393 s on 16 vCPUs (Intel Xeon)."]}